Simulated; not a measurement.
{"formula": "V2GaN", "space_group": "R-3m", "property": "plasma frequency and Fermi velocity", "method": {"name": "r²SCAN", "program": "The DFT code and BoltzTraP2 26.3.1", "known_error": "In our tests on 28 metals, its plasma frequencies missed the measured ones by 13% in the median and were mostly too high, most of all in the magnets Fe and FeSn, at 1.7 and 2.6 times the measured."}, "notes": ["BoltzTraP2 interpolated the bands from 240 irreducible k-points. The sums over the Fermi surface are at 300 K, without spin–orbit coupling. The plasma frequency is Drude's, unscreened. All electrons are taken to have one mean free path λ, which isn't calculated. Correlations that make electrons heavier are left out.", "These are the figures of the magnetic order that is given, and can change much with that order.", "The remaining notes are on the crystal's structure and ground state.", "r²SCAN can give a metal moments that are too large, or that the real one lacks, and can choose the wrong order."], "caution": "The crystal's structure or ground state is in some doubt; see the notes after the results.", "structure": {"cell": {"a": 2.927, "c": 19.321}, "sites": [["V", "6c", 0, 0, 0.2225], ["Ga", "3a", 0, 0, 0], ["N", "3b", 0, 0, 0.5]], "relaxed_in": "r²SCAN", "starting_structure": "a calculated one from the Alexandria database"}, "values": {"plasma_frequency_eV": 3.07, "rms_fermi_velocity_1e5_m_per_s": 2.6, "resistivity_times_mean_free_path_1e-16_ohm_m2": 14.7, "lowest_plasma_frequency_eV": 1.49, "highest_plasma_frequency_eV": 3.61, "resistivity_times_mean_free_path_along_best_axis_1e-16_ohm_m2": 10.8, "resistivity_times_mean_free_path_along_worst_axis_1e-16_ohm_m2": 51.8}, "ground_state": {"method": "r²SCAN", "program": "dft", "energy_above_hull_meV_per_atom": 46, "magnetic_order": "antiferromagnetic"}, "notes_on_the_results": {"notes": ["The plasma frequency is 3.61 eV in the ab plane and 1.49 along c, with a root mean square of 3.07. On their own k-mesh, these sums have 0.64 states per eV and atom at the Fermi level.", "The resistivity times λ is 10.8 × 10⁻¹⁶ Ω m² in the ab plane and 51.8 along c, with a harmonic mean of 14.7.", "The remaining notes are on the crystal's structure and ground state.", "Another structure of this formula, one from the Materials Project in space group P6_3/mmc, lies 39 meV per atom below the crystal."]}, "run_times": {"this_property": ["r²SCAN single point with band energies, 3 runs (8 atoms, 1,323 k-points, spin-polarised): from 9 s (bands at 111 k-points) to 21 s (bands at 320 k-points) on 16 vCPUs (Intel Xeon), summing to 46 s.", "BoltzTraP2, band interpolation and Boltzmann transport, 2 runs (8 atoms, 12 bands): 4 s (111 irreducible k-points) and 4 s (240 irreducible k-points) on 4 vCPUs (AMD EPYC).", "Together these used 13 vCPU-minutes."]}}